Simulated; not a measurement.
{"formula": "Na4Ni(P2O7)F2", "space_group": "Imma", "property": "electric field gradients and quadrupole couplings", "method": {"name": "r²SCAN+U (U = 2.4 eV on Ni)", "program": "our DFT code", "known_error": "In our tests on 74 crystals, none a known magnet or with a U, 83 quadrupole couplings lay typically 10% from the measured ones, but small ones can be far off, and in four salts with nearly degenerate d orbitals Fe's Mössbauer splittings were mostly 1.6 to 3 times too large."}, "notes": ["The gradients are for atoms at rest. Vzz is the tensor's principal value of largest size. A coupling is the size of eQVzz/h, for the isotope's tabulated quadrupole moment Q (Stone, IAEA, INDC(NDS)-0833, 2021). A site's number counts its element's sites in the structure's order.", "The gradient at Ni is less sure than the known error says. In our repeats of gradients over 0.3 × 10²¹ V/m² that passed our other checks, our DFT code's and VASP's sizes differed by over a quarter at 17 of 48 sites of Ni and 12 of 44 of Ir, against 4% of all others.", "The gradients are those of the magnetic state, whose order, uneven filling of the orbitals or slight distortion can give a site a gradient or an asymmetry that the structure's symmetry forbids. Where it makes a site's atoms differ, the largest is given. An NQR line leaves out the hyperfine field of that order, which would split it.", "The remaining notes are on the crystal's structure and ground state.", "In our tests on oxides of divalent Mn or Ni, the gap in r²SCAN with a U was mostly too narrow, by up to 1.8 eV.", "r²SCAN+U can choose the wrong magnetic order, or give one to a crystal that really has none."], "caution": "Some of these results are doubtful; see the notes after them.", "values": {"sites": {"Na1": {"Vzz_1e21_V_per_m2": 0.59, "asymmetry": 0.94, "Vzz_axis": "at 82° to its shortest bond (to O)", "isotope": "23Na", "quadrupole_coupling_size_MHz": 1.49, "highest_NQR_line_MHz": 0.847}, "Na2": {"Vzz_1e21_V_per_m2": -1.83, "asymmetry": 0.08, "Vzz_axis": "towards a neighbouring F", "isotope": "23Na", "quadrupole_coupling_size_MHz": 4.59, "highest_NQR_line_MHz": 2.3}, "Ni": {"Vzz_1e21_V_per_m2": 0.29, "asymmetry": 0.22, "isotope": "61Ni", "quadrupole_coupling_size_MHz": 1.14, "highest_NQR_line_MHz": 0.575}, "P": {"Vzz_1e21_V_per_m2": 6.47, "asymmetry": 0.26}, "O1": {"Vzz_1e21_V_per_m2": 12.0, "asymmetry": 0.72, "isotope": "17O", "quadrupole_coupling_size_MHz": 7.43, "highest_NQR_line_MHz": 2.06}, "O2": {"Vzz_1e21_V_per_m2": 7.74, "asymmetry": 0.12, "isotope": "17O", "quadrupole_coupling_size_MHz": 4.79, "highest_NQR_line_MHz": 1.43}, "O3": {"Vzz_1e21_V_per_m2": 8.15, "asymmetry": 0.42, "isotope": "17O", "quadrupole_coupling_size_MHz": 5.04, "highest_NQR_line_MHz": 1.47}, "F1": {"Vzz_1e21_V_per_m2": -2.45, "asymmetry": 0.0}, "F2": {"Vzz_1e21_V_per_m2": 5.89, "asymmetry": 0.96}}}, "structure": {"cell": {"a": 7.035, "b": 14.954, "c": 7.759}, "sites": [["Na", "8g", 0.25, 0.0167, 0.25], ["Na", "8h", 0, 0.1389, 0.9513], ["Ni", "4c", 0.25, 0.25, 0.25], ["P", "8h", 0, 0.1524, 0.5311], ["O", "4e", 0, 0.25, 0.6291], ["O", "8h", 0, 0.0847, 0.6745], ["O", "16j", 0.1803, 0.1495, 0.422], ["F", "4a", 0, 0, 0], ["F", "4e", 0, 0.25, 0.1329]], "relaxed_in": "r²SCAN+U (U = 2.4 eV on Ni)", "starting_structure": "a calculated one from the Materials Project"}, "ground_state": {"method": "r²SCAN+U", "program": "our DFT code", "energy_above_hull_meV_per_atom": 0, "magnetic_order": "antiferromagnetic"}, "notes_on_the_results": {"notes": ["Where the asymmetry is near 1, Vzz's sign and axis say little."]}, "run_times": {"this_property": ["Our DFT code, r²SCAN+U single point with electric field gradients (32 atoms, 96 k-points, spin-polarised): 60 s on 16 vCPUs (AMD EPYC)."]}}